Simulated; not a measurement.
{"material": "amorphous SiO₂/largely crystalline HfO₂ with an oxide layer of 50% In and 50% Li", "family": "dipole layers between amorphous silica and largely crystalline hafnia", "design": {"dopant": "Li", "codopant": "In", "share": 50}, "added_cations_1e14_per_cm2": {"In": 3.63, "Li": 3.63}, "method": "Learned potentials made this structure. NEP89 quenched the two films, and PET-MAD relaxed them, and then, with every mass set to 25 u, melted the middle of the stack at 5000 K, held it at 3200 K for 4.5 ps, cooled it to 1400 K in 9 ps and then to 100 K, and relaxed it. r²SCAN at 500 eV (PAW, Γ point, dipole correction) then relaxed it for up to 12 steps, towards 0.12 eV/Å. Atoms tagged 0 stayed where the potentials put them, and those tagged 2 moved as one body. The undoped stacks' and crystalline oxides' values were calculated beforehand in the DFT code, with the same PAW files. A threshold shift is the vacuum step of a blank, which is the same stack with a layer of HfO₂, less this stack's.", "check_against_measurements": "This method missed its check: for six elements, differences between mean shifts were 0.32 V off, where 0.25 was allowed and predicting no change gives 0.44. That supports a large change's direction, and not its size. The other quantities are unchecked. No measured shift was compared for In. No measured shift was compared for Li.", "limits": "There is no silicon channel, gate metal or fixed charge, and the layer was put at the interface by hand. The potentials have no explicit long-range electrostatics. PET-MAD's energies favour large dipoles more than r²SCAN's do, so it probably exaggerates differences between layers. The slab's free faces can set its gap. The melt's height is fixed by an assumed volume for each oxide, which the added thickness mostly repeats.", "note": "This is one small glass. Its step scatters from glass to glass by 0.6 to 1.2 V, depending on the layer, so only the mean of many is a prediction. A state's shares are as the DFT code divides it among the atoms, and another division would give other shares.", "zero_of_the_shifts": "The blank only adds HfO₂ to HfO₂, which should shift nothing, yet its vacuum step lies 0.26 ± 0.05 V from that of the stack with no layer, for an unknown cause. So the zero of these shifts is unsure by about that much, and those from the blank were mostly more negative than the measured ones.", "threshold_shift_of_all_cells_V": {"mean": -0.662, "standard_error": 0.074, "cells": 127, "mean_from_the_stack_with_no_layer": -0.394}, "r2SCAN": {"vacuum_step_hafnia_less_silica_eV": -1.444, "slab_gap_eV": 2.669, "highest_filled_state_shares": {"O": 0.93, "Si": 0.06, "Hf": 0.0, "In": 0.0, "Li": 0.01}, "lowest_empty_state_shares": {"O": 0.55, "Si": 0.02, "Hf": 0.06, "In": 0.35, "Li": 0.03}, "threshold_shift_V": 0.214, "largest_force_left_eV_per_angstrom": 0.305, "dopants": {"In": {"effective_coordination_number": 4.72, "oxygen_bond_angstrom": 2.12, "share_of_its_oxygens_on_Si": 0.24, "share_of_its_oxygens_on_Hf": 0.71}, "Li": {"effective_coordination_number": 2.75, "oxygen_bond_angstrom": 1.931, "share_of_its_oxygens_on_Si": 0.67, "share_of_its_oxygens_on_Hf": 0.33}}, "Si_O_Si_bridges": 44, "oxygens_on_one_Si": 8, "O_O_bonds": 0}, "structure_from_the_learned_potentials": {"cell_angstrom": [10.5, 10.5, 28.0], "elements": "O Si O O Si Si O O O O O Si O Si O Si O O Si O O O O Si Si O Si O Si O Si O O O Si Si O O Si O O O Si O Si O Si Si Si O O O Si Si O O O Si O O O O O O O Si O O O O O O O O O Hf Hf O O O O O O O O Hf O O O O O O O Hf O O O O O O Hf Hf O O O O Hf O Hf Hf O O O Hf Hf O O O O Hf O O O Hf O Hf O O O Hf Hf Hf O Hf O Hf O Hf Hf Hf Hf O O Hf O O O In Li In In In O O O Li O O Li Li", "tags": "1000001100100110001011011011110010101011100100010011000011100010000010102122111222221221122212122111122111111221111212211121222222222211112211111111111111111111", "positions_angstrom": [[8.348, 9.427, 9.481], [5.124, 1.172, 6.082], [5.323, 3.706, 8.42], [8.865, 1.651, 5.784], [7.66, 2.62, 6.303], [10.136, 1.412, 6.755], [8.3, 2.199, 13.158], [3.795, 0.373, 10.245], [8.237, 4.099, 6.051], [4.528, 6.225, 8.426], [1.759, 7.751, 11.924], [8.641, 9.618, 7.911], [7.549, 8.554, 5.06], [3.414, 1.426, 12.901], [3.076, 2.608, 11.844], [0.167, 6.698, 8.446], [8.772, 8.165, 7.209], [3.753, 8.69, 8.887], [2.861, 9.985, 9.26], [9.89, 0.076, 7.633], [9.914, 4.6, 9.736], [4.926, 0.991, 12.503], [0.75, 8.021, 7.649], [8.894, 8.676, 12.756], [0.729, 8.45, 10.905], [2.434, 0.303, 7.945], [7.169, 8.779, 10.388], [7.841, 8.039, 11.649], [2.321, 3.637, 10.854], [3.347, 4.441, 9.89], [5.025, 7.752, 8.47], [9.002, 6.321, 5.241], [6.004, 1.844, 10.164], [10.246, 2.674, 7.783], [9.364, 2.804, 12.156], [6.013, 2.256, 8.616], [10.142, 9.223, 11.836], [3.163, 4.462, 7.022], [10.279, 3.124, 9.424], [1.677, 4.772, 11.943], [6.186, 9.893, 10.963], [3.552, 1.296, 5.701], [1.809, 5.321, 6.72], [2.332, 0.22, 13.007], [9.44, 5.14, 6.269], [1.423, 5.681, 8.273], [2.34, 0.419, 6.336], [0.433, 4.465, 13.012], [8.935, 7.883, 5.601], [7.305, 10.165, 7.187], [1.502, 9.534, 9.995], [9.415, 4.506, 12.323], [4.047, 4.688, 8.414], [1.264, 8.144, 6.1], [5.156, 1.198, 7.719], [0.493, 4.634, 6.0], [6.251, 7.769, 9.529], [5.23, 0.655, 10.948], [9.425, 2.259, 10.626], [9.471, 5.82, 7.747], [0.996, 1.225, 5.93], [10.416, 8.448, 5.197], [9.372, 7.381, 13.58], [2.024, 6.709, 5.854], [6.22, 2.295, 5.591], [6.49, 9.203, 6.139], [7.465, 2.416, 7.908], [5.609, 8.139, 6.994], [10.453, 7.298, 9.969], [2.268, 9.375, 5.813], [1.329, 2.805, 9.91], [5.518, 10.246, 5.404], [4.43, 5.013, 22.89], [2.842, 2.793, 17.545], [6.915, 10.261, 21.123], [8.39, 3.262, 22.509], [9.415, 6.712, 18.705], [2.946, 6.921, 17.164], [0.462, 6.56, 17.277], [1.665, 3.258, 21.124], [4.433, 8.51, 22.887], [6.912, 3.263, 21.127], [9.637, 3.27, 20.922], [4.433, 1.512, 22.887], [8.659, 7.234, 16.621], [5.8, 5.013, 21.417], [4.39, 10.264, 20.93], [0.462, 5.284, 14.382], [0.38, 2.792, 12.967], [1.665, 6.758, 21.126], [1.99, 1.506, 22.937], [9.685, 1.514, 22.876], [7.253, 2.012, 15.649], [0.552, 5.009, 21.409], [3.087, 5.034, 18.936], [7.244, 8.513, 22.938], [1.99, 5.006, 22.939], [0.325, 1.49, 19.18], [3.067, 8.456, 19.104], [5.282, 1.485, 19.242], [1.643, 8.542, 17.647], [0.555, 8.508, 21.406], [4.386, 6.764, 20.931], [5.531, 5.047, 19.302], [8.313, 8.443, 18.973], [0.249, 1.321, 15.523], [4.151, 3.319, 15.656], [5.531, 7.009, 17.031], [4.296, 10.088, 18.813], [0.555, 1.508, 21.406], [7.246, 1.511, 22.937], [1.112, 8.348, 15.386], [0.219, 10.066, 17.394], [9.334, 10.214, 18.766], [4.398, 3.432, 18.881], [1.99, 8.51, 22.937], [3.348, 2.024, 14.406], [6.914, 6.761, 21.127], [1.668, 10.259, 21.121], [1.185, 1.428, 17.289], [5.537, 10.203, 17.239], [5.568, 8.488, 19.27], [9.683, 5.014, 22.883], [9.471, 3.419, 18.851], [9.685, 8.51, 22.878], [8.391, 6.76, 22.51], [4.385, 3.267, 20.932], [9.638, 6.763, 20.922], [7.243, 5.011, 22.94], [3.136, 3.258, 22.516], [8.391, 10.26, 22.507], [5.802, 1.511, 21.415], [9.641, 10.262, 20.922], [3.137, 10.258, 22.513], [0.349, 8.402, 19.245], [10.159, 6.953, 15.315], [2.691, 10.446, 17.549], [4.349, 6.792, 18.76], [3.137, 6.758, 22.516], [5.803, 8.512, 21.415], [6.719, 1.359, 17.417], [0.269, 3.409, 17.293], [0.365, 5.019, 19.317], [1.706, 4.918, 17.538], [8.253, 1.71, 18.714], [8.345, 9.781, 13.749], [5.448, 3.046, 17.194], [2.264, 8.781, 13.685], [2.907, 6.354, 12.324], [4.32, 6.379, 15.442], [6.983, 8.46, 17.298], [8.809, 0.898, 14.884], [8.379, 5.01, 18.588], [2.83, 4.757, 15.818], [3.726, 7.369, 13.801], [9.245, 5.763, 10.876], [8.103, 10.284, 17.031], [5.298, 4.557, 14.72], [1.23, 1.533, 14.049], [7.01, 3.259, 14.249]]}, "structure_after_r2SCAN": {"cell_angstrom": [10.5, 10.5, 28.0], "elements": "O Si O O Si Si O O O O O Si O Si O Si O O Si O O O O Si Si O Si O Si O Si O O O Si Si O O Si O O O Si O Si O Si Si Si O O O Si Si O O O Si O O O O O O O Si O O O O O O O O O Hf Hf O O O O O O O O Hf O O O O O O O Hf O O O O O O Hf Hf O O O O Hf O Hf Hf O O O Hf Hf O O O O Hf O O O Hf O Hf O O O Hf Hf Hf O Hf O Hf O Hf Hf Hf Hf O O Hf O O O In Li In In In O O O Li O O Li Li", "tags": "1000001100100110001011011011110010101011100100010011000011100010000010102122111222221221122212122111122111111221111212211121222222222211112211111111111111111111", "positions_angstrom": [[8.381, 9.408, 9.483], [5.124, 1.172, 6.082], [5.323, 3.706, 8.42], [8.865, 1.651, 5.784], [7.66, 2.62, 6.303], [10.136, 1.412, 6.755], [8.431, 1.519, 12.907], [3.884, 0.352, 10.203], [8.237, 4.099, 6.051], [4.528, 6.225, 8.426], [1.896, 7.594, 11.685], [8.641, 9.618, 7.911], [7.549, 8.554, 5.06], [3.412, 1.207, 12.744], [3.106, 2.461, 11.756], [0.167, 6.698, 8.446], [8.772, 8.165, 7.209], [3.753, 8.69, 8.887], [2.883, 9.993, 9.252], [9.89, 0.076, 7.633], [9.932, 4.522, 9.796], [4.995, 0.944, 12.473], [0.75, 8.021, 7.649], [9.082, 8.218, 12.626], [0.806, 8.394, 10.828], [2.434, 0.303, 7.945], [7.213, 8.729, 10.37], [7.866, 7.903, 11.583], [2.334, 3.516, 10.805], [3.346, 4.429, 9.906], [5.025, 7.752, 8.47], [9.002, 6.321, 5.241], [6.072, 1.822, 10.157], [10.246, 2.674, 7.783], [9.435, 2.373, 12.032], [6.013, 2.256, 8.616], [10.228, 9.088, 11.841], [3.163, 4.462, 7.022], [10.308, 3.066, 9.396], [1.613, 4.555, 11.924], [6.269, 9.851, 10.99], [3.552, 1.296, 5.701], [1.809, 5.321, 6.72], [2.459, -0.106, 12.702], [9.44, 5.14, 6.269], [1.423, 5.681, 8.273], [2.34, 0.419, 6.336], [0.407, 4.083, 12.976], [8.935, 7.883, 5.601], [7.305, 10.165, 7.187], [1.515, 9.566, 9.983], [9.346, 4.037, 12.369], [4.047, 4.688, 8.414], [1.264, 8.144, 6.1], [5.156, 1.198, 7.719], [0.493, 4.634, 6.0], [6.257, 7.769, 9.509], [5.317, 0.613, 10.92], [9.481, 2.045, 10.45], [9.471, 5.82, 7.747], [0.996, 1.225, 5.93], [10.416, 8.448, 5.197], [9.675, 6.75, 12.99], [2.024, 6.709, 5.854], [6.22, 2.295, 5.591], [6.49, 9.203, 6.139], [7.465, 2.416, 7.908], [5.609, 8.139, 6.994], [10.44, 7.296, 9.938], [2.268, 9.375, 5.813], [1.375, 2.723, 9.81], [5.518, 10.246, 5.404], [4.515, 4.558, 22.529], [2.914, 2.381, 17.202], [6.999, 9.807, 20.762], [8.474, 2.807, 22.148], [9.511, 6.283, 18.352], [3.084, 6.579, 16.753], [0.548, 6.169, 16.888], [1.749, 2.804, 20.763], [4.517, 8.056, 22.526], [6.996, 2.808, 20.766], [9.722, 2.816, 20.561], [4.517, 1.057, 22.526], [8.716, 6.824, 16.285], [5.884, 4.558, 21.056], [4.474, 9.809, 20.569], [0.436, 4.843, 14.385], [0.466, 2.417, 12.789], [1.749, 6.304, 20.765], [2.075, 1.052, 22.576], [9.769, 1.059, 22.515], [7.239, 1.531, 15.315], [0.636, 4.554, 21.048], [3.144, 4.64, 18.5], [7.329, 8.058, 22.577], [2.074, 4.552, 22.578], [0.426, 1.052, 18.827], [3.157, 8.013, 18.769], [5.356, 1.035, 18.885], [1.75, 8.111, 17.304], [0.639, 8.053, 21.046], [4.471, 6.309, 20.57], [5.586, 4.604, 18.948], [8.41, 8.008, 18.633], [0.283, 0.867, 15.225], [4.285, 2.916, 15.343], [5.665, 6.531, 16.682], [4.378, 9.64, 18.461], [0.639, 1.053, 21.045], [7.33, 1.056, 22.576], [1.217, 7.993, 15.051], [0.311, 9.624, 17.069], [9.432, 9.784, 18.429], [4.43, 3.017, 18.539], [2.075, 8.055, 22.576], [3.215, 1.646, 14.286], [6.998, 6.307, 20.766], [1.752, 9.804, 20.76], [1.287, 0.996, 16.931], [5.622, 9.762, 16.887], [5.663, 8.042, 18.901], [9.768, 4.559, 22.522], [9.566, 2.992, 18.49], [9.769, 8.055, 22.517], [8.475, 6.305, 22.15], [4.469, 2.812, 20.571], [9.722, 6.308, 20.561], [7.327, 4.557, 22.579], [3.22, 2.803, 22.155], [8.475, 9.805, 22.146], [5.886, 1.056, 21.054], [9.725, 9.808, 20.561], [3.222, 9.803, 22.152], [0.446, 7.938, 18.899], [10.184, 6.682, 14.972], [2.791, 10.016, 17.203], [4.434, 6.351, 18.377], [3.221, 6.303, 22.155], [5.887, 8.057, 21.054], [6.764, 0.943, 17.123], [0.351, 2.962, 16.929], [0.461, 4.584, 18.942], [1.745, 4.489, 17.106], [8.344, 1.298, 18.362], [8.713, 8.907, 14.03], [5.544, 2.653, 16.902], [2.498, 8.472, 13.474], [2.972, 6.115, 11.953], [4.48, 5.954, 15.068], [7.064, 8.034, 16.969], [8.84, 0.352, 14.722], [8.481, 4.578, 18.221], [3.001, 4.374, 15.482], [3.905, 7.012, 13.466], [9.332, 5.589, 11.111], [8.18, 9.874, 16.734], [5.423, 4.094, 14.331], [1.166, 0.973, 13.706], [7.068, 2.796, 13.922]]}, "run_times": ["melt and quench of 2 cells with the learned potential PET-MAD, 64 runs (160 atoms): 4,083 to 8,524 s each on 4 vCPUs (AMD EPYC).", "r²SCAN relaxation, 127 runs (160 atoms): 105 to 904 s each on 16 vCPUs (AMD EPYC, Intel Xeon).", "HSE06 single point, 4 runs (160 atoms): 442 to 1,433 s each on 16 vCPUs (AMD EPYC, Intel Xeon)."]}